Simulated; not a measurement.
{"formula": "CuAgAl", "space_group": "I4mm", "property": "electric field gradients and quadrupole couplings", "method": {"name": "r²SCAN", "program": "dft", "known_error": "In our tests on 74 crystals, 83 quadrupole couplings of various elements lay typically 10% from the measured ones, and within 25% four times in five, though small ones can be far off."}, "notes": ["The gradients are for atoms at rest. Vzz is the tensor's principal value of largest size. A coupling is the size of eQVzz/h, for the isotope's tabulated quadrupole moment Q (Stone, IAEA, INDC(NDS)-0833, 2021)."], "caution": "Some of these results are doubtful; see the notes after them.", "structure": {"cell": {"a": 3.125, "c": 8.796}, "sites": [["Cu", "2a", 0, 0, 0], ["Ag", "2a", 0, 0, 0.3219], ["Al", "2a", 0, 0, 0.6417]], "relaxed_in": "r²SCAN", "starting_structure": "a calculated one from the Alexandria database"}, "values": {"sites": {"Cu": {"Vzz_1e21_V_per_m2": -0.87, "asymmetry": 0.0, "Vzz_axis": "along c (towards a neighbouring Ag)", "isotope": "63Cu", "quadrupole_coupling_size_MHz": 4.6, "highest_NQR_line_MHz": 2.3}, "Ag": {"Vzz_1e21_V_per_m2": -3.27, "asymmetry": 0.0}, "Al": {"Vzz_1e21_V_per_m2": -0.18, "asymmetry": 0.0, "isotope": "27Al", "quadrupole_coupling_size_MHz": 0.624, "highest_NQR_line_MHz": 0.187}}}, "ground_state": {"method": "r²SCAN", "program": "dft", "energy_above_hull_meV_per_atom": 74, "magnetic_order": "none"}, "notes_on_the_results": {"notes": ["By Löwdin's projections, Cu's d orbitals hold 9.76 electrons, and dxy + dx²−y² − (dxz + dyz)/2 − dz² is −0.01, with z along the axis of Vzz. These counts move charge from anions to cations, so they compare only between sites with like neighbours, and to about 0.03 electron. A positive imbalance makes Vzz more positive, but uneven p orbitals, which aren't counted, often outweigh it.", "At Ag and Al, a coarser mesh of k-points may change the gradient by up to a quarter, or by 0.04 × 10²¹ V/m² where it is small.", "The remaining notes are on the crystal's structure and ground state.", "The crystal's relaxation began in space group Imm2 with 3 atoms in the primitive cell, and ended within 0.03 Å of the higher symmetry of space group I4mm."]}, "run_times": {"this_property": ["r²SCAN single point with electric field gradients (3 atoms, 23,328 k-points): 38 s on 16 vCPUs (AMD EPYC).", "r²SCAN single point with electric field gradients (3 atoms, 9,600 k-points): 46 s on 4 vCPUs (AMD EPYC).", "r²SCAN single point (3 atoms, 5,400 k-points): 46 s on 4 vCPUs (AMD EPYC).", "Together these used 16 vCPU-minutes."]}}